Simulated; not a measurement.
{"formula": "BeCl2", "space_group": "Ibam", "property": "relaxed structure and ground state", "method": {"name": "optB86b-vdW", "program": "VASP 6.6.1", "in_general": "The crystal is relaxed with density functional theory in VASP, a plane-wave PAW code, using optB86b-vdW, a nonlocal van der Waals functional, with spin. DFT starts from a learned potential's guess (PET-MAD or PET-OMat) where that lies near the starting structure, and from the starting structure too where the guess goes far. A few collinear magnetic orders are tried wherever a moment survives, and the relaxation keeps the starting symmetry unless such an order lowers it. All this is at 0 K, for perfectly ordered crystals, without zero-point energy, spin–orbit coupling or a Hubbard U. VASP gives the energies, forces and stresses, and our own optimiser moves the atoms and the cell, with the stress corrected for the finite cutoff."}, "values": {"volume_Å3_per_atom": 21.76, "density_g_per_cm3": 2.03, "formation_energy_eV_per_atom": -1.613, "band_gap_eV": 6.41, "least_direct_gap_eV": 6.64, "magnetic_order": "none"}, "structure": {"cell": {"a": 5.147, "b": 9.725, "c": 5.217}, "sites": [["Be", "4a", 0, 0, 0.25], ["Cl", "8j", 0.2139, 0.1136, 0]], "relaxed_in": "optB86b-vdW", "starting_structure": "a measured one from the Crystallography Open Database", "before_relaxation": {"space_group": "Ibam", "cell": {"a": 5.285, "b": 9.807, "c": 5.227}, "sites": [["Be", "4a", 0, 0, 0.25], ["Cl", "8j", 0.207, 0.1117, 0]]}}, "measured": ["Measured at an unlisted temperature: a = 5.285 Å, b = 9.807 Å and c = 5.227 Å (Zhurnal Neorganicheskoi Khimii 45, 1619, 2000; COD 1526848). The relaxed volume is 3.6% smaller. In the measured cell, the relaxed fractional coordinates put every atom within 0.05 Å of its measured place."], "notes_on_the_results": {"notes": ["Relaxed BeCl₂: space group Ibam, 6 atoms in the primitive cell, 21.76 Å³ per atom, 2.03 g/cm³", "Neighbours: Be has 4 Cl at 2.03 Å [BeCl₄ tetrahedron, angles 100 to 114°]. Cl has 2 Be at 2.03 Å (80° apart). The shortest Be–Be distance is 2.61 Å.", "The strongest bonds, judged by their lengths, form chains, and the shortest contact between those is Cl–Cl at 3.68 Å.", "Formation energy: −1.613 eV per atom, from hcp Be (space group P6_3/mmc) and Cl₂ molecules.", "Magnetism: no moments survive from a start with parallel spins.", "Band gap (optB86b-vdW): 6.41 eV, indirect, from a point near k = (0.53, 0, 0) to Γ. The least direct gap is 6.64 eV, at Γ. Here k is in the reciprocal axes of the conventional cell."]}, "run_times": {"this_calculation": ["VASP, optB86b-vdW single point (6 atoms, 32 k-points, spin-polarised, light settings): 20 s on 16 vCPUs (Intel Xeon).", "The learned potential PET-OMat, finite-difference Hessian to precondition DFT's relaxation, 2 runs (6 atoms): 10 to 11 s each on 4 vCPUs (Intel Xeon).", "VASP, optB86b-vdW relaxation, 2 runs (6 atoms): 59 s (32 k-points, 5 steps) and 82 s (144 k-points, 3 steps) on 16 vCPUs.", "VASP, optB86b-vdW single point with band energies (6 atoms, 75 k-points, bands at 107 k-points): 32 s on 16 vCPUs (AMD EPYC).", "Together these used 53 vCPU-minutes."]}}